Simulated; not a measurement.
{"series": "Ti through sheets with two chalcogen vacancies, one in each face and as close as they can be", "what_changes": "the sheet", "about": "These values are gathered from the members' own records, and the series may have further members that aren't given here. A pair of members is compared in the methods that have both. The methods disagree on it if two put it in opposite orders, each by more than any stated margin, and it's otherwise too close to tell if one is within that margin. Signs are counted likewise. A percentage is null where the mean size is within the margin. Agreement between methods doesn't show that they're right.", "quantities": [{"quantity": "the barrier for one neutral atom to pass through, from where it lands on the upper face (0 where it falls into the opening; a low one can hide a deep trap, as it leaves out the energy to get away), in eV"}, {"quantity": "the atom's binding energy in the deepest minimum that was found at the opening with the sheet's atoms in their places, from the free atom (positive where it binds), in eV", "methods_and_checks": ["Plane-wave PAW DFT in our DFT code, on a neutral, free-standing sheet. r²SCAN+rVV10 (in TaS₂ and NbS₂, rev-vdW-DF2) relaxed the minima and paths, which the learned potential PET-MAD-S 1.6 proposed, and the other functionals are single points at its structures. The barriers are unchecked, as we found no measured one for a metal's passage through a known opening. Against related measurements, mostly on supported sheets or bulk crystals, r²SCAN+rVV10 missed two of our marks. Taking a top under the free atom's energy plus 0.3 eV as passable, it gave 4 of 5 reported outcomes (3 of them inferred with DFT's help), but not the only one that was blocked, Au at bilayer silica. For K on graphene it gave a binding 46% (0.46 eV) stronger, and a height just over 7% lower, than those on graphite, against marks of 25% and 7%. It met our marks on 6 bond lengths in graphene's holes (1.2% off on average; 4 are EXAFS fits of N-doped carbon powders) and on adatoms' sites and magnetism (5 of 6 right, but not Co's site). The search can miss a lower path or minimum. A second one, with other random starts and twice the effort, moved 5 of 58 random cases' barriers by over 0.1 eV: one down by 0.4 eV (53%), and four up by 8 to 14%. Another learned potential led DFT to a barrier over 0.1 eV lower in 2 of 27 (by 4 to 5%), and to such a deeper minimum in 1 of 28 (by 7% of its binding). Cells about twice as large moved 10 barriers by 0.05 eV on average (1.5% of their mean, but 45% of the smallest), and their binding energies by up to 7%, though the cases that depend most on the k-mesh weren't among them. In 4 cases VASP, on the same structures, differed by up to 0.02 eV in the barrier (at most 8%) and up to 0.13 eV in the binding energy (29% of that one)."], "members": [{"member": "monolayer 1H-MoSe₂", "r²SCAN+rVV10": 4.73, "HSE06+rVV10": 4.74, "rev-vdW-DF2": 5.13, "RPBE": 4.37}, {"member": "monolayer 1H-MoS₂", "r²SCAN+rVV10": 4.83, "HSE06+rVV10": 4.86, "rev-vdW-DF2": 5.23, "RPBE": 4.45}, {"member": "monolayer 1H-MoTe₂", "r²SCAN+rVV10": 4.72, "HSE06+rVV10": 4.71, "rev-vdW-DF2": 5.17, "RPBE": 4.45}, {"member": "monolayer 1H-NbS₂", "note": "In rev-vdW-DF2 a minimum with an atom of the sheet out of its place lies 0.24 eV deeper.", "rev-vdW-DF2": 6.25, "r²SCAN+rVV10": 5.75, "RPBE": 5.55}, {"member": "monolayer 1H-TaS₂", "rev-vdW-DF2": 6.12, "r²SCAN+rVV10": 5.64, "RPBE": 5.4}, {"member": "monolayer 1H-WSe₂", "r²SCAN+rVV10": 4.36, "HSE06+rVV10": 4.32, "rev-vdW-DF2": 4.75, "RPBE": 3.98}, {"member": "monolayer 1H-WS₂", "r²SCAN+rVV10": 4.42, "HSE06+rVV10": 4.38, "rev-vdW-DF2": 4.81, "RPBE": 4.03}, {"member": "monolayer 1T-HfS₂", "r²SCAN+rVV10": 4.63, "HSE06+rVV10": 4.49, "rev-vdW-DF2": 5.18, "RPBE": 4.52}, {"member": "monolayer 1T-PtSe₂", "note": "In r²SCAN+rVV10 a minimum with an atom of the sheet out of its place lies 1.31 eV deeper. The finer k-mesh moved r²SCAN+rVV10's barrier from 0.62 to 0.40 eV, so it probably depends on the cell's size too.", "r²SCAN+rVV10": 6.43, "HSE06+rVV10": 6.13, "rev-vdW-DF2": 6.57, "RPBE": 5.71}, {"member": "monolayer 1T-PtS₂", "note": "In r²SCAN+rVV10 a minimum with an atom of the sheet out of its place lies 1.84 eV deeper. The finer k-mesh moved r²SCAN+rVV10's barrier from 0.49 to 0.34 eV, so it probably depends on the cell's size too. ", "r²SCAN+rVV10": 6.28, "HSE06+rVV10": 6.0, "rev-vdW-DF2": 6.46, "RPBE": 5.67}]}]}